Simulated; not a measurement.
{"series": "Exchange of hydroxide, oxide or water for HF, to give M(IV) with 3 × fluoride, at a net charge of −1", "what_changes": "the element M", "about": "These values are gathered from the members' own records, and the series may have further members that aren't given here. A pair of members is compared in the methods that have both. The methods disagree on it if two put it in opposite orders, each by more than any stated margin, and it's otherwise too close to tell if one is within that margin. Signs are counted likewise. A percentage is null where the mean size is within the margin. Agreement between methods doesn't show that they're right.", "quantities": [{"quantity": "log₁₀ K of exchange, with 12 outer waters", "methods_and_checks": ["Single points in def2-TZVPD and SMD water, with any CCSD(T) in a local approximation (DLPNO) and near its basis limit, on B3LYP-D4's structures and vibrations of the lowest forms that a learned potential proposed, at 25 °C. Any CCSD(T) has ωB97M-V's outer waters. All methods share their arrangements, which scatter by about 6 kJ/mol a solute, so small differences between members may be chance. We found too few measured constants of this sort to check it. As a rough guide, this is the check of our binding constants. Against 553 binding constants that were measured, or follow from measured constants, ωB97M-V's values with 12 outer waters were 2.5 powers of ten off on average (50% of their mean size), with a mean error of +1.8."], "members": [{"member": "Si", "note": "[SiF₂(OH)₃]⁻ + HF ⇌ [SiF₃(OH)₂]⁻ + H₂O.", "ωB97M-V": 5.5, "PBE0-D3(BJ)": 4.5, "r²SCAN-D4": 3.9, "CCSD(T)": 5.6}, {"member": "Ge", "note": "[GeF₂(OH)₃]⁻ + HF ⇌ [GeF₃(OH)₂]⁻ + H₂O.", "ωB97M-V": 3.0, "PBE0-D3(BJ)": 2.5, "r²SCAN-D4": 2.5, "CCSD(T)": 2.3}], "agreement": {"margin": 0.5, "all methods": {"on_each_member's_sign": {"agree": 2, "disagree": 0}, "on_each_pair's_order": {"agree": 1, "disagree": 0}}, "PBE0-D3(BJ) against ωB97M-V": {"on_each_member's_sign": {"agree": 2, "disagree": 0}, "on_each_pair's_order": {"agree": 1, "disagree": 0}, "mean_difference": -0.75, "mean_absolute_difference_as_percent_of_the_mean_size": 17.6, "mean_absolute_difference_in_changes_between_members_as_percent_of_their_mean_size": 20.0}, "r²SCAN-D4 against ωB97M-V": {"on_each_member's_sign": {"agree": 2, "disagree": 0}, "on_each_pair's_order": {"agree": 1, "disagree": 0}, "mean_difference": -1.05, "mean_absolute_difference_as_percent_of_the_mean_size": 24.7, "mean_absolute_difference_in_changes_between_members_as_percent_of_their_mean_size": 44.0}, "CCSD(T) against ωB97M-V": {"on_each_member's_sign": {"agree": 2, "disagree": 0}, "on_each_pair's_order": {"agree": 1, "disagree": 0}, "mean_difference": -0.3, "mean_absolute_difference_as_percent_of_the_mean_size": 9.4, "mean_absolute_difference_in_changes_between_members_as_percent_of_their_mean_size": 32.0}}}, {"quantity": "log₁₀ K of exchange, with no outer waters", "methods_and_checks": ["Single points in def2-TZVPD and SMD water, with any CCSD(T) in a local approximation (DLPNO) and near its basis limit, on B3LYP-D4's structures and vibrations of the lowest forms that a learned potential proposed, at 25 °C. Each species' form was chosen by ωB97M-V, allowing for outer waters, and so needn't be its lowest without them, or in another method. We found too few measured constants of this sort to check it. As a rough guide, this is the check of our binding constants. Against 553 binding constants that were measured, or follow from measured constants, ωB97M-V's values with no outer waters were 9.3 powers of ten off on average (185% of their mean size), with a mean error of +9.3."], "members": [{"member": "Si", "note": "[SiF₂(OH)₃]⁻ + HF ⇌ [SiF₃(OH)₂]⁻ + H₂O.", "ωB97M-V": 7.9, "PBE0-D3(BJ)": 7.8, "r²SCAN-D4": 8.3, "LC-ωPBE-D3(BJ)": 7.8, "CCSD(T)": 8.0}, {"member": "Ge", "note": "[GeF₂(OH)₃]⁻ + HF ⇌ [GeF₃(OH)₂]⁻ + H₂O.", "ωB97M-V": 5.6, "PBE0-D3(BJ)": 5.5, "r²SCAN-D4": 6.0, "LC-ωPBE-D3(BJ)": 5.7, "CCSD(T)": 4.9}], "agreement": {"margin": 0.5, "all methods": {"on_each_member's_sign": {"agree": 2, "disagree": 0}, "on_each_pair's_order": {"agree": 1, "disagree": 0}}, "PBE0-D3(BJ) against ωB97M-V": {"on_each_member's_sign": {"agree": 2, "disagree": 0}, "on_each_pair's_order": {"agree": 1, "disagree": 0}, "mean_difference": -0.1, "mean_absolute_difference_as_percent_of_the_mean_size": 1.5, "mean_absolute_difference_in_changes_between_members_as_percent_of_their_mean_size": 0.0}, "r²SCAN-D4 against ωB97M-V": {"on_each_member's_sign": {"agree": 2, "disagree": 0}, "on_each_pair's_order": {"agree": 1, "disagree": 0}, "mean_difference": 0.4, "mean_absolute_difference_as_percent_of_the_mean_size": 5.9, "mean_absolute_difference_in_changes_between_members_as_percent_of_their_mean_size": 0.0}, "LC-ωPBE-D3(BJ) against ωB97M-V": {"on_each_member's_sign": {"agree": 2, "disagree": 0}, "on_each_pair's_order": {"agree": 1, "disagree": 0}, "mean_difference": 0.0, "mean_absolute_difference_as_percent_of_the_mean_size": 1.5, "mean_absolute_difference_in_changes_between_members_as_percent_of_their_mean_size": 8.7}, "CCSD(T) against ωB97M-V": {"on_each_member's_sign": {"agree": 2, "disagree": 0}, "on_each_pair's_order": {"agree": 1, "disagree": 0}, "mean_difference": -0.3, "mean_absolute_difference_as_percent_of_the_mean_size": 5.9, "mean_absolute_difference_in_changes_between_members_as_percent_of_their_mean_size": 34.8}}}, {"quantity": "the product's shortest bond from the centre to that ligand, in Å", "methods_and_checks": ["B3LYP-D4 in C-PCM water, with no outer waters. Each species' form was chosen by ωB97M-V, allowing for outer waters, and so needn't be its lowest without them, or in another method."], "members": [{"member": "Si", "note": "In [SiF₃(OH)₂]⁻.", "B3LYP-D4": 1.648}, {"member": "Ge", "note": "In [GeF₃(OH)₂]⁻.", "B3LYP-D4": 1.787}]}]}